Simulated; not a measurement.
{"formula": "TaNi9Ge2", "space_group": "P4/mmm", "property": "electric field gradients and quadrupole couplings", "method": {"name": "r²SCAN", "program": "our DFT code", "known_error": "In our tests on 74 crystals, 83 quadrupole couplings of various elements lay typically 10% from the measured ones, and within 25% four times in five, though small ones can be far off."}, "notes": ["The gradients are for atoms at rest. Vzz is the tensor's principal value of largest size. A coupling is the size of eQVzz/h, for the isotope's tabulated quadrupole moment Q (Stone, IAEA, INDC(NDS)-0833, 2021). A site's number counts its element's sites in the structure's order.", "Spin–orbit coupling is left out, which can move the gradients at and beside Ta. In our tests it moved some heavy elements' by next to nothing, and Bi's in Bi₂Se₃ by over half.", "The gradient at Ni1, Ni2, Ni3 and Ni4 is less sure than the known error says. In our repeats of gradients over 0.3 × 10²¹ V/m² that passed our other checks, our DFT code's and VASP's sizes differed by over a quarter at 17 of 48 sites of Ni and 12 of 44 of Ir, against 4% of all others."], "caution": "Some of these results are doubtful; see the notes after them.", "values": {"sites": {"Ta": {"Vzz_1e21_V_per_m2": 5.35, "asymmetry": 0.0, "isotope": "181Ta", "quadrupole_coupling_size_MHz": 410, "highest_NQR_line_MHz": 87.8}, "Ni1": {"Vzz_1e21_V_per_m2": -4.01, "asymmetry": 0.0, "isotope": "61Ni", "quadrupole_coupling_size_MHz": 15.7, "highest_NQR_line_MHz": 7.85}, "Ni2": {"Vzz_1e21_V_per_m2": -4.64, "asymmetry": 0.06, "isotope": "61Ni", "quadrupole_coupling_size_MHz": 18.2, "highest_NQR_line_MHz": 9.09}, "Ni3": {"Vzz_1e21_V_per_m2": -4.67, "asymmetry": 0.0, "isotope": "61Ni", "quadrupole_coupling_size_MHz": 18.3, "highest_NQR_line_MHz": 9.15}, "Ni4": {"Vzz_1e21_V_per_m2": -4.24, "asymmetry": 0.2, "isotope": "61Ni", "quadrupole_coupling_size_MHz": 16.6, "highest_NQR_line_MHz": 8.37}, "Ge": {"Vzz_1e21_V_per_m2": 0.76, "asymmetry": 0.0, "Vzz_axis": "along c", "isotope": "73Ge", "quadrupole_coupling_size_MHz": 3.6, "highest_NQR_line_MHz": 0.6}}}, "structure": {"cell": {"a": 3.578, "c": 10.652}, "sites": [["Ta", "1a", 0, 0, 0], ["Ni", "1c", 0.5, 0.5, 0], ["Ni", "2e", 0, 0.5, 0.5], ["Ni", "2h", 0.5, 0.5, 0.3355], ["Ni", "4i", 0, 0.5, 0.1704], ["Ge", "2g", 0, 0, 0.3388]], "relaxed_in": "r²SCAN", "starting_structure": "a calculated one from the Alexandria database"}, "ground_state": {"method": "r²SCAN", "program": "our DFT code", "energy_above_hull_meV_per_atom": 2, "magnetic_order": "none"}, "notes_on_the_results": {"notes": ["By Löwdin's projections, Ge's p orbital along the axis of Vzz holds 1.06 electrons, and the two across it 1.07 each on average. These counts move charge from anions to cations, so they compare only between sites with like neighbours, and to about 0.03 electron. In our tests an imbalance of under 0.2 electron followed the gradient poorly.", "At Ta, Ni1, Ni2, Ni3 and Ni4, a coarser mesh of k-points may change the gradient by up to a quarter, or by 0.04 × 10²¹ V/m² where it is small."]}, "run_times": {"this_property": ["Our DFT code, r²SCAN single point with electric field gradients (12 atoms, 1,296 k-points): 21 s on 16 vCPUs (AMD EPYC).", "Our DFT code, r²SCAN single point with electric field gradients (12 atoms, 726 k-points): 43 s on 4 vCPUs (AMD EPYC).", "Our DFT code, r²SCAN single point (12 atoms, 726 k-points): 59 s on 4 vCPUs (AMD EPYC).", "Together these used 12 vCPU-minutes."]}}